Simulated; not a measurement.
{"formula": "Ir4AlB3", "space_group": "Pmmm", "property": "orbital make-up of the electronic states", "method": {"name": "r²SCAN, with Löwdin's projections of the states", "program": "our DFT code", "known_error": "In our tests on 61 crystals, our DFT code and VASP agreed within 0.05 eV on a centre and 1 point on a share nine times in ten, but another choice of orbitals often changes a share by 10 to 60% of itself, and typically moves a centre by 0.1 eV, or by 0.3 for an early metal's d and 0.7 for a metal's p."}, "notes": ["Our DFT code projects the states on free atoms' orbitals, made orthogonal by Löwdin's method, and our own script averages over energy, so counts and shares are approximate.", "A shell's centre is the mean energy of the middle 80% of its filled states, over all its element's atoms, and its marks are the means around their 10% and 90% points. Its count includes its share of the bonds, so a formally empty shell has one too.", "Energies are from the Fermi level, and states are counted down to −12 eV, or −17 for Al 3p and B 2p. A shell may have gaps between its marks, so its centre is a mean and needn't be a level. Weight in a distant band can pull a mark far out, and the centre too.", "Densities of states are of both spins, and are converged to about 5%, except beside narrow peaks and in dips. Those at the Fermi level are averaged over about 0.1 eV, so beside a steep edge they take in its tail.", "The rest of the states lies in shells that aren't named, such as most elements' outer s, or in no orbital, as between the atoms. Most metals' empty p shells aren't projected on, so their neighbours' counts and shares take in part of that weight.", "These states are calculated without spin–orbit coupling, which would split Ir 5d."], "values": {"filled_shells": {"Ir 5d": {"electrons_per_atom": 7.9, "centre_eV": -4.29, "lower_mark_eV": -7.9, "upper_mark_eV": -1.4}, "Al 3p": {"electrons_per_atom": 2.1, "centre_eV": -5.65, "lower_mark_eV": -10.1, "upper_mark_eV": -2.0}, "B 2p": {"electrons_per_atom": 2.4, "centre_eV": -5.66, "lower_mark_eV": -9.2, "upper_mark_eV": -2.2}}, "states_at_the_fermi_level_per_eV_per_atom": 0.2, "mean_states_per_eV_per_atom_in_ranges_from_the_fermi_level": {"−1.5 to 0 eV": 0.37, "−0.3 to 0 eV": 0.24, "0 to 0.3 eV": 0.2, "0 to 1.5 eV": 0.33}, "shares_at_the_fermi_level_percent": {"Ir 5d": 66, "B 2p": 18, "Al 3p": 4, "the rest": 12}, "states_at_the_fermi_level_per_eV_per_atom_of_its_element": {"Ir 5d": 0.26, "Al 3p": 0.067, "B 2p": 0.097}}, "structure": {"cell": {"a": 2.793, "b": 2.833, "c": 23.148}, "sites": [["Ir", "2q", 0, 0, 0.3079], ["Ir", "2r", 0, 0.5, 0.4203], ["Ir", "2s", 0.5, 0, 0.196], ["Ir", "2t", 0.5, 0.5, 0.0811], ["Al", "1a", 0, 0, 0], ["Al", "1d", 0.5, 0, 0.5], ["B", "2q", 0, 0, 0.1227], ["B", "2r", 0, 0.5, 0.2402], ["B", "2s", 0.5, 0, 0.3767]], "relaxed_in": "r²SCAN", "starting_structure": "a calculated one from the Open Quantum Materials Database"}, "ground_state": {"method": "r²SCAN", "program": "our DFT code", "energy_above_hull_meV_per_atom": 68, "magnetic_order": "none"}, "notes_on_the_results": {"notes": ["Within 1.5 eV of the Fermi level the density of states, per eV and atom and averaged over about 0.1 eV, is highest (0.66) at −1.35 eV. Within 1.5 eV of the Fermi level it is lowest (0.20) at +0.10 eV."]}, "run_times": {"this_property": ["Our DFT code, r²SCAN single point with density of states (16 atoms, 507 k-points, 1,587-point k-mesh for the density of states): 37 s on 16 vCPUs (AMD EPYC)."]}}